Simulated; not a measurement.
{"formula": "Li2Fe(CO3)(PO4)", "space_group": "P-1", "property": "magnetic ground state among collinear orders", "method": {"name": "r²SCAN+U (U = 2.5 eV on Fe)", "program": "dft", "known_error": "On oxides and halides with a U in our tests, it told rightly whether a magnet has a net moment or is an antiferromagnet in 158 of 184, missed measured ordered moments by 0.3 μB on average, and gave an order to 10 of 11 that really have none. Its competing phases and elements may have used any of our builds. Put on one zero, their energies agreed within 0.13 meV per atom in nine of ten, but about one magnetic run in fifty ended in another state."}, "notes": ["The moments are spins alone, and a site's is that within a sphere whose radius is about 0.4 of its atom's shortest bond.", "A label such as O1 counts that element's sites, in the structure's order.", "In our tests on oxides, the gap in r²SCAN with a U missed measured ones by 0.5 eV on average, and was about as often too wide as too narrow."], "caution": "Some of these results are doubtful; see the notes after them.", "values": {"magnetic_order": "antiferromagnetic", "kind_of_order_is_decided_in_this_method": true, "net_moment_μB_per_formula_unit": 0.0, "site_moments_μB": {"Fe": [4.0, -4.0], "O1": [0.08, -0.08], "O2": [0.08, -0.08], "O4": [0.06, -0.06], "O5": [0.08, -0.08], "O6": [0.07, -0.07], "O7": [0.08, -0.08]}, "list_of_orders": [{"order": "the ground state's order (spins opposed in none of the Fe–Fe pairs at 4.41 Å, all at 4.54 Å and all at 6.54 Å)", "energy_meV_per_magnetic_atom": -8.3}, {"order": "spins opposed in none of the Fe–Fe pairs at 4.41 Å, all at 4.54 Å and none at 6.54 Å", "energy_meV_per_magnetic_atom": -8.3}, {"order": "spins opposed in all of the Fe–Fe pairs at 4.41 Å, none at 4.54 Å and none at 6.54 Å", "energy_meV_per_magnetic_atom": -7.3}, {"order": "spins opposed in all of the Fe–Fe pairs at 4.41 Å, none at 4.54 Å and all at 6.54 Å", "energy_meV_per_magnetic_atom": -7.3}, {"order": "parallel spins", "energy_meV_per_magnetic_atom": 0}]}, "structure": {"cell": {"a": 4.968, "b": 6.26, "c": 8.419, "alpha": 95.87, "beta": 92.4, "gamma": 94.46}, "sites": [["Li", "2i", 0.1597, 0.0276, 0.2086], ["Li", "2i", 0.2525, 0.5364, 0.2287], ["Fe", "2i", 0.3084, 0.7507, 0.6481], ["C", "2i", 0.2487, 0.7486, 0.9395], ["P", "2i", 0.2074, 0.2416, 0.5795], ["O", "2i", 0.0466, 0.7108, 0.8304], ["O", "2i", 0.0873, 0.6984, 0.4439], ["O", "2i", 0.2093, 0.7531, 0.0858], ["O", "2i", 0.2085, 0.0556, 0.6837], ["O", "2i", 0.3214, 0.174, 0.415], ["O", "2i", 0.3823, 0.4398, 0.6585], ["O", "2i", 0.4811, 0.7827, 0.8808]], "relaxed_in": "r²SCAN+U (U = 2.5 eV on Fe)", "starting_structure": "a calculated one from the Materials Project"}, "ground_state": {"method": "r²SCAN+U", "program": "dft", "energy_above_hull_meV_per_atom": 15}, "notes_on_the_results": {"notes": ["By their coarse meshes of k-points, the list's energies can be several meV off.", "Spins are parallel out to 4.41 Å, and opposed in all of the Fe–Fe pairs at 4.54 Å and in none at 4.66 Å. The spins form alternating (0 1 −2) layers, 3.7 Å apart.", "This is the lowest state found from 17 collinear starts. The list's distances and energies, per Fe, are from rougher runs with fewer k-points, on the structure relaxed from parallel spins. With the full k-points, and relaxed only where that promised a gain, this state lies 8.3 meV per Fe below parallel spins. Relaxing this order promised next to no gain, so its structure is the one to which the parallel start relaxed. The list leaves out further states, from −4.6 up."]}}